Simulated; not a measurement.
{"formula": "K3BiP2S8", "space_group": "P2_12_12_1", "property": "effective masses", "method": {"name": "r²SCAN+rVV10 without spin–orbit coupling or phonons, as the bare bands' conductivity masses, averaged over each edge's carriers at 300 K", "program": "The DFT code and BoltzTraP2 26.3.1", "known_error": "Without spin–orbit coupling, masses in compounds of Tl, Pb, Bi, Po or At can be far off, and in our tests on two lead chalcogenides were about four times the measured ones or more."}, "notes": ["A carrier's mass is the harmonic mean over directions.", "The distance to the next band is the least at one k-point, among the states within 0.1 eV of the edge.", "Spin–orbit coupling on its heavy atoms can change the masses markedly.", "Values are capped at 50 mₑ. A heavier mass is only rough, and the interpolation's noise can make it far too light.", "Coordinates of k are in the reciprocal axes of the conventional cell.", "The remaining notes are on the crystal's structure and ground state.", "Without spin–orbit coupling, the gap in r²SCAN+rVV10 of a compound of Pb, Bi or Po can be far wider than the real one, as it is in PbTe and Bi₂Te₃.", "With spin–orbit coupling a gap in r²SCAN+rVV10 is usually too narrow, so it needn't be nearer the real one than the gap without."], "caution": "Some of these results are doubtful; see the notes after them.", "values": {"electron_mass_mₑ": 1.6, "electron_masses_by_direction_mₑ": {"along a": 0.94, "along c": 2.0, "along b": 3.2}, "electron_density_of_states_mass_mₑ": 1.6, "effective_density_of_conduction_states_at_300_K_per_cm3": 4.9e+19, "conduction_bottom_at": "Γ", "distance_to_the_next_conduction_band_eV": 0.0, "hole_mass_mₑ": 1.4, "hole_masses_by_direction_mₑ": {"along a": 0.5, "along b": 6.7, "along c": "over 50"}, "hole_density_of_states_mass_mₑ": 2.8, "effective_density_of_valence_states_at_300_K_per_cm3": 1.2e+20, "valence_top_at": "Γ", "distance_to_the_next_valence_band_eV": 0.0}, "structure": {"cell": {"a": 6.757, "b": 8.987, "c": 23.757}, "sites": [["K", "4a", 0.0006, 0.0796, 0.2866], ["K", "4a", 0.0074, 0.5334, 0.8104], ["K", "4a", 0.0059, 0.2485, 0.0754], ["Bi", "4a", 0.0563, 0.3565, 0.5517], ["P", "4a", 0.0074, 0.1235, 0.845], ["P", "4a", 0.0284, 0.8463, 0.0934], ["S", "4a", 0.0091, 0.6523, 0.567], ["S", "4a", 0.0204, 0.9027, 0.1742], ["S", "4a", 0.0285, 0.894, 0.834], ["S", "4a", 0.0579, 0.6174, 0.0802], ["S", "4a", 0.2281, 0.4158, 0.445], ["S", "4a", 0.2373, 0.7051, 0.6911], ["S", "4a", 0.2382, 0.0615, 0.5512], ["S", "4a", 0.252, 0.2207, 0.815]], "relaxed_in": "r²SCAN+rVV10", "starting_structure": "a calculated one from the Materials Project"}, "ground_state": {"method": "r²SCAN+rVV10", "program": "dft", "energy_above_hull_meV_per_atom": 0, "magnetic_order": "none"}, "notes_on_the_results": {"notes": ["Holes, whose edge lies at Γ: 0.50 mₑ along a, 6.65 along b and 160 along c, with a harmonic mean of 1.40. Their density-of-states mass, with all bands and valleys, is 2.85 mₑ. At the edge's own wavevector, the next band lies 0.01 eV lower. Among the states within 0.1 eV of the edge, that vertical distance falls to zero.", "With spin–orbit coupling the conduction bottom is at a point near k = (0, 0.17, 0), so the electrons' masses may differ from these.", "The remaining notes are on the crystal's structure and ground state.", "The ground state's band edges weren't searched for again with spin–orbit coupling, so its gap with that may be too wide."]}, "run_times": {"this_property": ["r²SCAN+rVV10 single point with band energies, 5 runs (56 atoms, 8 k-points): from 28 s (bands at 15 k-points) to 5.8 min (bands at 320 k-points) on 16 vCPUs (AMD EPYC), summing to 16 min.", "BoltzTraP2, band interpolation and Boltzmann transport (56 atoms, 16 bands, 217 irreducible k-points): 2 s on 4 vCPUs (Intel Xeon).", "Together these used 4.4 vCPU-hours."]}}